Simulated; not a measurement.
{"step": "cyclo[CH2CH2CH2CH2CH]* → cyclo[CH2CH2CH2CHCH]* + H*", "face": "Ir(211)", "about": "Part of a network of reactions for the thermal atomic layer deposition of Ir on itself. The slab was cut from the crystal at rev-vdW-DF2's lattice (a = 3.859 Å), and is 8.5 Å thick, with its lowest 50% of atoms held. It has (111) terraces three atoms wide, between (100) steps. In rev-vdW-DF2's tests of this slab with Cl, CO and an adatom, a finer k-mesh than the energies' moved an energy of adsorption by up to 0.008 eV (0.4%), a wider cell (where the site was the same) by 0.009 eV (0.5%), and more held layers by 0.02 eV (1.2%), where the percentages are of those energies' mean size.", "method": "Plane-wave PAW DFT in our DFT code. rev-vdW-DF2 made the structures and vibrations, from starts that learned potentials proposed, and r²SCAN+rVV10, optB88-vdW and RPBE are single points on those structures. optB88-vdW is close kin to rev-vdW-DF2, so their agreement shows little, and RPBE has no dispersion, so it binds large fragments too weakly. A star marks what is adsorbed. Each fragment is alone in its cell on a clean face, where a film that grows is crowded and rough. Energies are electronic, with no zero-point energy unless they say so. The slab is Ir72, with its lowest 36 atoms held, in a cell of 1.09 nm² by 27.5 Å, with a dipole correction. Its k-mesh is 2×2 shifted for structures and 3×3 shifted for energies, which are extrapolated from a Gaussian smearing of 0.2 eV. Each energy had a search for lower electronic states. rev-vdW-DF2's also tested for a magnet, and the other methods have spin only where it found one. Wavenumbers are with the slab held still, so by the reduced mass the stretch of a bond to one of its atoms is too low, by up to about half where that atom is much the lighter. Reactants and products are each at their lowest found, and apart, from runs that aren't among those timed here. Atoms count as bonded within 1.22 times the sum of their covalent radii plus 0.1 Å, and hollows of different stacking aren't told apart.", "search": "The learned potential PET-MAD began 18 scans and 40 guesses with the bonds half made, and refined the lowest, which it also tried at 24 other places. Another learned potential climbed from 32 copies of the lowest tops. DFT tried 3 of the lowest paths, and a lower one may exist. Moves between sites and conformers are taken to be faster than the step. One calculator jumped between all these structures, which is the likely cause of any warning on its trajectory's energy.", "known_errors": ["Against 15 barriers of small molecules on Ru, Rh, Ir and NiAl, derived from measurements (three are those of functionals that match molecular beams, one of them RPBE), the mean absolute error was 0.41 eV (46% of the mean size) in rev-vdW-DF2, 0.50 (55%) in r²SCAN+rVV10, 0.35 (39%) in optB88-vdW and 0.16 (18%) in RPBE. On average rev-vdW-DF2 put the 7 from the gas 0.56 eV (77%) too low, the 5 splittings on the surface 0.29 eV (31%) too low and the 3 recombinations 0.28 eV (22%) too high. In rev-vdW-DF2, 29 differences between them of over 0.2 eV (0.87 on average) were 58% off, and 86% had the right sign. So rev-vdW-DF2 missed our pass mark (0.2 eV and 25%, with differences under 50% off and 85% right in sign). RPBE met it. Trends between faces are barely tested. No measured case had a halogen, a precursor or a large ligand, or was on Mo or a silicide.", "A random 162 steps were searched again on PET-MAD alone, about three times as hard and from another seed. In rev-vdW-DF2 its top was over 0.1 eV lower (about 14% of a typical barrier) in 24, and that much higher in 11. Only 10 of the lower ones were converged saddles that lead to the products, and those were at most 0.5 eV lower.", "As a test of the program alone, VASP made r²SCAN+rVV10 single points on the same structures for 1099 steps of smaller fragments without spin. Its barriers differed from our DFT code's by a mean 0.004 eV (0.6% of their mean size), and by at most 0.03."], "outcome": "The top is a saddle that was converged on DFT's forces, with a negative curvature along its mode. DFT relaxations from its two sides gave the structures before and after it. Those could stop at 0.05 eV/Å, so either may be a shelf and no true minimum.", "top_above_the_reactants_eV": {"rev-vdW-DF2": 0.02, "r²SCAN+rVV10": 0.02, "optB88-vdW": 0.04, "RPBE": 0.04, "range": "0.02 eV, of values near zero (0.02 eV without RPBE)"}, "reaction_energy_eV": {"rev-vdW-DF2": -0.89, "r²SCAN+rVV10": -0.96, "optB88-vdW": -0.9, "RPBE": -0.86, "range": "0.10 eV, 11% of their mean size (0.07 eV without RPBE)", "signs": "agree"}, "rates": {"about": "By transition-state theory, at kT/h over the highest in free energy of the top and the two sides, with no tunnelling, diffusion or count of equivalent paths. Where two fragments meet, a constant is per site, and is to be multiplied by both coverages. The adsorbate's atoms vibrate harmonically on a rigid slab, with imaginary modes and those under 50 cm⁻¹ raised to that, which understates the entropy of what is loosely bound.", "°C": [200, 300, 400], "forward": {"rev-vdW-DF2_zero_point_change_to_the_top_eV": -0.06, "rev-vdW-DF2_prefactor_over_the_top_at_300_°C_per_s": "6.3e+12", "log10_rate_constant_per_s": {"rev-vdW-DF2": [13.0, 13.1, 13.1], "r²SCAN+rVV10": [13.0, 13.1, 13.1], "optB88-vdW": [13.0, 13.0, 13.0], "RPBE": [13.0, 13.0, 13.0], "range": [0.0, 0.1, 0.1], "range_without_RPBE": [0.0, 0.1, 0.1]}}, "backward": {"rev-vdW-DF2_zero_point_change_to_the_top_eV": 0.01, "rev-vdW-DF2_prefactor_over_the_top_at_300_°C_per_s": "8.5e+12", "log10_rate_constant_per_s": {"rev-vdW-DF2": [2.9, 4.8, 6.1], "r²SCAN+rVV10": [2.2, 4.2, 5.6], "optB88-vdW": [2.9, 4.7, 5.9], "RPBE": [3.2, 4.9, 6.2], "range": [1.0, 0.7, 0.6], "range_without_RPBE": [0.7, 0.6, 0.5]}}}, "in_rev-vdW-DF2": {"apart": {"cyclo[CH2CH2CH2CH2CH]*": "C to 2 Ir; H to 1 Ir (×2); C to 1 Ir", "cyclo[CH2CH2CH2CHCH]*": "C to 2 Ir; H to 1 Ir; C to 1 Ir", "H*": "H to 2 Ir"}, "along_the_path": {"before": {"eV_against_the_top_on_the_structures_mesh": -0.02, "parting_C12–H14_Å": 1.23, "bonded": "C to 2 Ir; H to 1 Ir (×2); C to 1 Ir"}, "top": {"eV_against_the_top_on_the_structures_mesh": 0.0, "parting_C12–H14_Å": 1.4, "bonded": "C to 2 Ir; H to 1 Ir (×2); C to 1 Ir"}, "after": {"eV_against_the_top_on_the_structures_mesh": -0.66, "parting_C12–H14_Å": 2.53, "bonded": "C to 2 Ir; H to 1 Ir; C to 1 Ir; H to 2 Ir"}}, "at_the_top": {"bonds_to_the_slab_Å": {"C1–Ir(s)": [2.2, 2.28], "H2–Ir(s)": [1.93], "C12–Ir(s)": [2.26], "H14–Ir(s)": [1.71]}, "own_bonds_Å": {"C1–H2": 1.17, "C1–C3": 1.53, "C3–C6": 1.53, "C6–C9": 1.53, "C1–C12": 1.49, "C9–C12": 1.53, "C12–H14": 1.4}, "bader_charge_e": 0.01, "bader_charges_e": {"C1": -0.2, "C3": 0.04, "C6": 0.03, "C9": 0.05, "C12": -0.08}, "work_function_eV": {"clean": 5.53, "with_it": 4.48}, "d_band_centre_of_the_bonded_atoms_when_clean_eV": -1.9, "largest_move_of_a_slab_atom_Å": 0.11, "wavenumbers_cm-1": "541i 61 79 113 159 223 262 359 504 557 627 717 830 836 882 893 905 953 1003 1027 1082 1106 1128 1147 1186 1205 1228 1269 1294 1301 1411 1426 1435 1794 2260 2909 2925 2935 2960 2991 3008 3029", "structure_Å": "C1 0.00 0.00 1.74; H2 -1.14 0.15 1.93; C3 0.89 1.12 2.27; H4 1.10 1.89 1.51; H5 0.36 1.62 3.10; C6 2.14 0.39 2.77; H7 2.82 0.20 1.92; H8 2.70 0.96 3.53; C9 1.60 -0.94 3.30; H10 1.15 -0.81 4.30; H11 2.36 -1.73 3.38; C12 0.46 -1.28 2.34; H13 -0.30 -2.00 2.66; H14 1.19 -2.13 1.50; Ir(s) 0.72 -1.27 0.10; Ir(s) -1.46 0.47 0.05"}}, "run_times": ["a search for a fragment's poses with the learned potential PET-MAD (86 atoms): 615 s on 16 vCPUs (AMD EPYC).", "a search for a step's saddles with the learned potential PET-MAD (86 atoms): 1,416 s on 16 vCPUs (AMD EPYC).", "rev-vdW-DF2 search for a saddle and its ends in our DFT code, with the learned potential PET-MAD choosing the steps (86 atoms): 3,227 s on 16 vCPUs (AMD EPYC).", "rev-vdW-DF2 relaxation of a slab in our DFT code (72 atoms): 37 s on 16 vCPUs (AMD EPYC).", "rev-vdW-DF2 single point on a slab in our DFT code, with a search for lower electronic states, 3 runs (72 to 86 atoms): 43 to 724 s each on 16 vCPUs (AMD EPYC, Intel Xeon).", "r²SCAN+rVV10 single point on a slab in our DFT code, with a search for lower electronic states, 2 runs (72 to 86 atoms): 302 to 420 s each on 16 vCPUs (AMD EPYC, Intel Xeon).", "optB88-vdW single point on a slab in our DFT code, with a search for lower electronic states, 2 runs (72 to 86 atoms): 74 to 76 s each on 16 vCPUs (AMD EPYC).", "RPBE single point on a slab in our DFT code, with a search for lower electronic states, 2 runs (72 to 86 atoms): 53 to 62 s each on 16 vCPUs (AMD EPYC).", "searches for saddles and their ends with a learned potential, and not DFT (86 atoms): 23 s on one shared H100.", "rev-vdW-DF2 force constants of an adsorbate by finite differences in our DFT code, 3 runs (86 atoms): 460 to 599 s each on 16 vCPUs (AMD EPYC)."]}